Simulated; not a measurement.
{"formula": "InO(OH)", "space_group": "Pmn2_1", "property": "band gap", "method": {"name": "HSE06, without phonons or spin–orbit coupling, but for the values that name the coupling", "program": "dft", "known_error": "In our tests on 31 oxides and halides of Zn, Cd, Ga, In, Ge, Sn or Sb, HSE06's gap was nearly always narrower than the measured one, by 0.55 eV on average."}, "values": {"band_gap_eV": 3.53, "gap_type": "direct", "valence_top_at": "Γ", "conduction_bottom_at": "Γ", "least_direct_gap_eV": 3.53, "band_gap_with_spin_orbit_eV": 3.53}, "structure": {"cell": {"a": 3.294, "b": 4.604, "c": 5.294}, "sites": [["In", "2a", 0, 0.2261, 0], ["O", "2a", 0, 0.0217, 0.3614], ["O", "2a", 0, 0.4842, 0.6377], ["H", "2a", 0, 0.3065, 0.5227]], "relaxed_in": "r²SCAN", "starting_structure": "a measured one from the Crystallography Open Database"}, "measured": ["The measured optical gap is 3.7 eV, at an unstated temperature, by diffuse reflectance, on a powder, taken here to be of the form with space group Pmn2_1 (Nekouei et al., Chemical Engineering Journal, 2022).", "A measured optical gap includes the effect of vibrations, which usually narrow it, by as much as 1 eV in the widest gaps. The exciton's binding lowers it too, and only some calculations include that. It can lie above a calculated one where the gap is indirect or forbidden, or where it is read from a Tauc plot, which depends on the kind of transition that is assumed."], "ground_state": {"method": "r²SCAN", "program": "dft", "energy_above_hull_meV_per_atom": 0, "band_gap_eV": 2.55, "magnetic_order": "none"}, "notes_on_the_results": {"notes": ["Spin–orbit coupling doesn't change the gap in r²SCAN on this structure, and so is taken not to change HSE06's."]}, "run_times": {"this_property": ["HSE06 single point with band energies (8 atoms, 175 k-points, bands at 7 k-points): 11 s on 16 vCPUs (AMD EPYC).", "r²SCAN+SOC single point with band energies (8 atoms, 120 k-points, with a search for the band edges over many further k-points): 8 s on 16 vCPUs (AMD EPYC).", "Together these used 5.1 vCPU-minutes.", "Of these, the runs added for a study of the band edges with spin–orbit coupling (methods run: r²SCAN+SOC) used 2.1 vCPU-minutes.", "A calculation may also rest on runs that weren't added for it."]}}